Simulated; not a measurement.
{"formula": "La2CuAlS5", "space_group": "Cmc2_1", "property": "Seebeck coefficient against doping and temperature", "of": {"carriers": "holes"}, "method": {"name": "Boltzmann equation at a constant relaxation time, on r²SCAN's bands with spin–orbit coupling", "program": "The DFT code and BoltzTraP2 26.3.1", "known_error": "In our only tests with gaps over 1 eV in r²SCAN, on three oxides and TiCoSb, whose gaps reach 2.2 eV, it fell short of all 14 measured coefficients, typically by a third. Our checks add no k-points between the lines that a note describes, so a value can occasionally be off by several times what they show, above all where many bands cross near an edge, as in a supercell."}, "notes": ["Each mass is that of one parabolic band with as many holes and the same conductivity or Seebeck coefficient.", "The values without an axis are for grains of all orientations side by side.", "While one sign of carrier conducts, the coefficient depends on how the relaxation time changes with energy, and not on its length. The second set of values has scattering in proportion to the density of states, which in doped crystals missed measurements by more, nearly always falling short, and sometimes had the wrong sign.", "Doping only moves the Fermi level in the static crystal's bands, which is crude at 10²¹ per cm³. Phonon drag and polarons are left out, and whether the crystal can be so doped or so heated isn't calculated.", "The remaining notes are on the crystal's structure and ground state.", "r²SCAN puts Cu's and Ag's filled d levels too high, so such a compound's gap is typically 0.6 to 1.1 eV too narrow, and can close."], "structure": {"cell": {"a": 3.991, "b": 17.136, "c": 11.165}, "sites": [["La", "4a", 0, 0.1146, 0], ["La", "4a", 0, 0.12, 0.3807], ["Cu", "4a", 0, 0.2436, 0.5925], ["Al", "4a", 0, 0.4058, 0.2127], ["S", "4a", 0, 0.0414, 0.6376], ["S", "4a", 0, 0.3057, 0.3497], ["S", "4a", 0, 0.3107, 0.0467], ["S", "4a", 0, 0.3573, 0.6876], ["S", "4a", 0, 0.4915, 0.3892]], "relaxed_in": "r²SCAN", "starting_structure": "a calculated one from the Alexandria database"}, "values": {"net_doping_per_cm3": [1e+18, 1e+19, 1e+20, 1e+21], "seebeck_coefficient_microvolt_per_K": {"300 K": [519, 323, 146, 59], "600 K": [635, 437, 249, 110], "900 K": [702, 508, 315, 147]}, "seebeck_coefficient_with_scattering_by_density_of_states_microvolt_per_K": {"300 K": [463, 267, 86, 12], "600 K": [553, 355, 165, 41], "900 K": [610, 420, 227, 77]}, "seebeck_coefficient_by_axis_microvolt_per_K": {"a": {"300 K": [572, 376, 202, 86], "600 K": [707, 509, 317, 148], "900 K": [762, 568, 371, 183]}, "b": {"300 K": [504, 308, 126, 21], "600 K": [593, 396, 204, 43], "900 K": [643, 446, 250, 66]}, "c": {"300 K": [507, 310, 126, 34], "600 K": [596, 399, 208, 79], "900 K": [650, 464, 271, 114]}}, "conductivity_over_relaxation_time_1e18_per_ohm_m_s": {"300 K": [0.026, 0.26, 2.3, 14], "600 K": [0.019, 0.19, 1.8, 13], "900 K": [0.015, 0.15, 1.5, 12]}, "conductivity_over_relaxation_time_by_axis_1e18_per_ohm_m_s": {"a": {"300 K": [0.017, 0.17, 1.9, 24], "600 K": [0.021, 0.21, 2.2, 24], "900 K": [0.023, 0.23, 2.3, 24]}, "b": {"300 K": [0.05, 0.49, 4.1, 15], "600 K": [0.03, 0.3, 2.6, 12], "900 K": [0.019, 0.18, 1.7, 9.5]}, "c": {"300 K": [0.012, 0.12, 1.0, 3.2], "600 K": [0.0074, 0.073, 0.65, 3.1], "900 K": [0.0049, 0.048, 0.45, 2.8]}}, "undoped_seebeck_coefficient_microvolt_per_K": {"600 K": -313, "900 K": -281}, "undoped_seebeck_coefficient_with_scattering_by_density_of_states_microvolt_per_K": {"600 K": -664, "900 K": -557}, "undoped_seebeck_coefficient_by_axis_microvolt_per_K": {"a": {"600 K": -511, "900 K": -295}, "b": {"600 K": 593, "900 K": 298}, "c": {"600 K": -858, "900 K": -683}}, "undoped_conductivity_over_relaxation_time_1e18_per_ohm_m_s": {"600 K": 9.8e-06, "900 K": 0.0014}, "undoped_conductivity_over_relaxation_time_by_axis_1e18_per_ohm_m_s": {"a": {"600 K": 1.3e-05, "900 K": 0.0022}, "b": {"600 K": 7.8e-06, "900 K": 0.00089}, "c": {"600 K": 8.1e-06, "900 K": 0.0012}}, "undoped_carriers_of_each_sign_per_cm3": {"600 K": 190000000000000.0, "900 K": 3.1e+16}, "fermi_level_below_the_valence_band_top_eV": {"300 K": [-0.09, -0.03, 0.05, 0.19], "600 K": [-0.25, -0.13, -0.01, 0.17], "900 K": [-0.44, -0.27, -0.08, 0.14]}, "conductivity_mass_in_electron_masses": {"300 K": [1.1, 1.1, 1.2, 2.0], "600 K": [1.4, 1.5, 1.5, 2.1], "900 K": [1.8, 1.8, 1.9, 2.3]}, "seebeck_mass_in_electron_masses": {"300 K": [1.2, 1.2, 1.3, 2.0], "600 K": [1.5, 1.5, 1.6, 2.0], "900 K": [1.7, 1.7, 1.8, 2.0]}, "highest_power_factor_over_relaxation_time_1e10_W_per_m_K2_s": {"300 K": 5.1, "600 K": 16, "900 K": 26}, "doping_at_that_power_factor_per_cm3": {"300 K": 6e+20, "600 K": 8e+20, "900 K": 1e+21}, "seebeck_coefficient_at_that_power_factor_microvolt_per_K": {"300 K": 71, "600 K": 121, "900 K": 150}, "with_a_coefficient_of_at_least_100_microvolt_per_K": {"highest_power_factor_over_relaxation_time_1e10_W_per_m_K2_s": {"300 K": 5.0}, "doping_at_that_power_factor_per_cm3": {"300 K": 1e+20}, "seebeck_coefficient_at_that_power_factor_microvolt_per_K": {"300 K": 135}}, "gap_of_these_bands_eV": 1.36}, "ground_state": {"method": "r²SCAN", "program": "dft", "energy_above_hull_meV_per_atom": 41, "magnetic_order": "none"}, "notes_on_the_results": {"notes": ["The bands have a gap of 1.36 eV, against a gap of 1.36 eV without spin–orbit coupling. r²SCAN puts empty f bands too low and filled ones too high, so these results would be unreliable if the narrow f bands of La lay near a band edge, which this calculation doesn't tell.", "Within 0.3 eV of their top, the valence bands have maxima at Γ (one valley), at Γ (one valley, 0.12 eV lower), at the zone-boundary point k = (0, 0, 0.5) (one valley, in one spin–orbit branch, 0.16 eV lower) and at the zone-boundary point k = (0, 0, 0.5) (one valley, shared by 2 bands, 0.25 eV lower). Here k is in the reciprocal axes of the conventional cell. Valleys with a barrier of under 15 meV between them count as one. Where the coupling parts the spins, a valley that is named for a point may lie beside it. Where two bands cross, the interpolation can make the crossing look like a valley.", "The sums count the calculated bands' states within 1.2 eV of the band edges, with BoltzTraP2's limit on the Fermi function's argument (fd._FD_XMAX) set to 60. For the second set, our script finds the mean squared velocity at each energy in bins of 0.005 meV, on up to eight randomly shifted k-meshes.", "BoltzTraP2 interpolated the bands from 247 k-points that symmetry leaves distinct, and misses further points near the edges by about 1 meV. The crystal's lattice planes lie up to 11.2 Å apart, so each k-point near a band edge was put on a line of 12 across the zone, at right angles to those planes. As a check, the sums were repeated with lines of half as many, and with a Fourier series that is smoother from one line to the next, each time with other random shifts. That changes the given tables of Seebeck coefficients and conductivities by 4% or less, with a coefficient's size taken as at least 86 μV/K and at most 500.", "The undoped values hang on the gap, and the coefficient above all on the assumption that electrons and holes have the same relaxation time. At 600 and 900 K they hold only for a perfect crystal, since a real one's defects can outnumber so few carriers. At 300 K so few carriers cross the gap that they aren't given.", "The highest power factor is sought among the dopings of 10¹⁷ to 10²¹ per cm³ that give the coefficient the carriers' own sign, and leave the Fermi level within 0.5 eV of the gap. At 300 K its coefficient is under 100 μV/K in size, so the carriers' own conduction of heat would leave a poor thermoelectric."]}, "run_times": {"this_property": ["r²SCAN+SOC single point with band energies, 3 runs (18 atoms, 24 k-points): from 46 s (bands at 27 k-points) to 1.8 min (bands at 83 k-points) on 16 vCPUs (Intel Xeon), summing to 3.9 min.", "r²SCAN+SOC single point with band energies (18 atoms, 24 k-points, bands at 147 k-points): 7.3 min on 16 vCPUs (Intel Xeon).", "BoltzTraP2, band interpolation and Boltzmann transport, 3 runs (18 atoms, 28 bands): from 22 s (247 irreducible k-points) to 26 s (168 irreducible k-points) on 4 vCPUs (AMD EPYC), summing to 70 s.", "BoltzTraP2, band interpolation and search for valleys (18 atoms, 28 bands, 106 irreducible k-points): 3 s on 4 vCPUs (Intel Xeon).", "Together these used 3.1 vCPU-hours."]}}